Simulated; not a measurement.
{"material": "amorphous SiO₂/largely crystalline HfO₂ with an oxide layer of 75% Ge and 25% Y", "family": "dipole layers between amorphous silica and largely crystalline hafnia", "design": {"dopant": "Ge", "codopant": "Y", "share": 25}, "added_cations_1e14_per_cm2": {"Ge": 5.44, "Y": 1.81}, "method": "Learned potentials made this structure. NEP89 quenched the two films, and PET-MAD relaxed them, and then, with every mass set to 25 u, melted the middle of the stack at 5000 K, held it at 3200 K for 4.5 ps, cooled it to 1400 K in 9 ps and then to 100 K, and relaxed it. r²SCAN at 500 eV (PAW, Γ point, dipole correction) then relaxed it for up to 12 steps, towards 0.12 eV/Å. Atoms tagged 0 stayed where the potentials put them, and those tagged 2 moved as one body. The undoped stacks' and crystalline oxides' values were calculated beforehand in the DFT code, with the same PAW files. A threshold shift is the vacuum step of a blank, which is the same stack with a layer of HfO₂, less this stack's.", "check_against_measurements": "This method missed its check: for six elements, differences between mean shifts were 0.32 V off, where 0.25 was allowed and predicting no change gives 0.44. That supports a large change's direction, and not its size. The other quantities are unchecked. No measured shift was compared for Ge. Measured with Y alone, in other stacks: −0.14 V for 0.1 nm of its oxide, and −0.22 V for 0.7 nm (Zheng et al., IEEE Transactions on Electron Devices, 2022).", "limits": "There is no silicon channel, gate metal or fixed charge, and the layer was put at the interface by hand. The potentials have no explicit long-range electrostatics. PET-MAD's energies favour large dipoles more than r²SCAN's do, so it probably exaggerates differences between layers. The slab's free faces can set its gap. The melt's height is fixed by an assumed volume for each oxide, which the added thickness mostly repeats.", "note": "This is one small glass. Its step scatters from glass to glass by 0.6 to 1.2 V, depending on the layer, so only the mean of many is a prediction. A state's shares are as the DFT code divides it among the atoms, and another division would give other shares.", "zero_of_the_shifts": "The blank only adds HfO₂ to HfO₂, which should shift nothing, yet its vacuum step lies 0.26 ± 0.05 V from that of the stack with no layer, for an unknown cause. So the zero of these shifts is unsure by about that much, and those from the blank were mostly more negative than the measured ones. This layer's mean shift is negative from the blank and positive from the stack with no layer, so the calculation doesn't show which way it moves a threshold.", "threshold_shift_of_all_cells_V": {"mean": -0.084, "standard_error": 0.071, "cells": 126, "mean_from_the_stack_with_no_layer": 0.177}, "r2SCAN": {"vacuum_step_hafnia_less_silica_eV": -2.204, "slab_gap_eV": 3.959, "highest_filled_state_shares": {"O": 0.95, "Si": 0.03, "Hf": 0.01, "Ge": 0.0, "Y": 0.01}, "lowest_empty_state_shares": {"O": 0.54, "Si": 0.01, "Hf": 0.21, "Ge": 0.19, "Y": 0.05}, "threshold_shift_V": 0.544, "largest_force_left_eV_per_angstrom": 0.066, "dopants": {"Ge": {"effective_coordination_number": 4.27, "oxygen_bond_angstrom": 1.77, "share_of_its_oxygens_on_Si": 0.24, "share_of_its_oxygens_on_Hf": 0.67}, "Y": {"effective_coordination_number": 4.9, "oxygen_bond_angstrom": 2.219, "share_of_its_oxygens_on_Si": 0.18, "share_of_its_oxygens_on_Hf": 0.82}}, "Si_O_Si_bridges": 44, "oxygens_on_one_Si": 8, "O_O_bonds": 0}, "structure_from_the_learned_potentials": {"cell_angstrom": [10.5, 10.5, 29.0], "elements": "O O O O O O Si O O O O Si O Si O O O O O O Si Si O O O Si O O Si Si O O Si O O O Si Si O O O Si O Si O Si O O O O O Si Si Si O O Si Si O Si O Si O Si O O O Si O O O Si O Hf Hf O O Hf O Hf Hf O O Hf O O Hf O O O O O Hf Hf Hf O O O O O O Hf O Hf O O O Hf O Hf O Hf Hf Hf O O Hf O O O O O O Hf O O O O O O O O Hf O O O Hf Hf O O Hf Hf O O Ge O O O O O Y O Ge O O O O Y Ge O O O Ge O Ge Ge O", "tags": "01110010100100101010101110010100001011001011010001100111001001001101110112221122112222222111111122212222122211122111112121111222112112212122211111111111111111111111111", "positions_angstrom": [[5.513, 0.102, 5.476], [9.723, 0.619, 9.767], [9.832, 6.54, 12.066], [5.848, 7.503, 10.658], [1.048, 9.253, 6.239], [4.401, 6.578, 8.364], [4.338, 3.093, 9.547], [0.268, 1.223, 5.435], [6.132, 1.953, 12.084], [9.171, 1.807, 7.421], [7.974, 6.078, 5.306], [5.081, 3.204, 12.28], [6.774, 4.021, 6.285], [9.333, 6.546, 8.048], [9.646, 9.122, 11.493], [2.059, 8.61, 8.553], [9.79, 8.181, 14.036], [5.366, 3.629, 8.366], [9.5, 6.686, 9.618], [2.837, 3.448, 8.926], [4.904, 7.82, 9.357], [8.251, 4.642, 6.085], [4.678, 3.962, 10.89], [1.377, 7.57, 10.823], [7.568, 8.072, 12.53], [6.03, 10.327, 8.49], [4.247, 4.987, 6.322], [6.574, 0.284, 9.92], [10.263, 1.562, 8.573], [2.134, 8.812, 10.139], [8.074, 7.434, 7.493], [4.642, 2.486, 6.067], [9.298, 1.867, 5.801], [9.106, 3.44, 5.363], [10.021, 1.062, 12.357], [2.879, 0.58, 5.975], [5.598, 0.742, 11.131], [2.773, 5.169, 15.13], [4.71, 0.629, 7.949], [7.489, 8.835, 5.38], [1.178, 2.57, 13.944], [4.408, 0.924, 6.359], [4.291, 5.715, 15.348], [2.31, 3.21, 12.959], [7.22, 0.104, 7.436], [9.197, 7.994, 12.575], [5.75, 8.758, 8.253], [9.016, 5.047, 7.474], [2.831, 7.26, 6.419], [1.791, 3.088, 11.434], [1.451, 10.153, 10.784], [1.318, 0.357, 6.355], [1.547, 7.996, 7.145], [1.514, 3.665, 9.934], [2.449, 3.84, 16.159], [1.03, 5.169, 10.225], [7.268, 7.373, 6.06], [4.265, 6.544, 6.742], [5.509, 9.863, 12.006], [5.257, 3.793, 6.754], [1.049, 0.831, 7.892], [6.019, 8.274, 12.116], [5.643, 7.14, 6.1], [7.098, 10.354, 5.824], [4.417, 1.568, 10.266], [3.759, 8.675, 10.206], [0.276, 7.023, 7.428], [10.353, 0.027, 11.151], [5.162, 7.607, 13.345], [0.269, 2.947, 9.225], [8.124, 0.929, 5.163], [0.2, 6.472, 10.698], [2.555, 1.172, 15.733], [0.471, 1.902, 23.407], [0.472, 7.157, 23.405], [5.724, 3.055, 23.828], [1.615, 8.881, 16.306], [5.769, 3.622, 18.476], [9.225, 8.306, 23.83], [9.222, 9.742, 22.301], [0.57, 1.028, 19.712], [7.388, 9.939, 18.258], [2.216, 8.304, 23.831], [7.471, 7.158, 23.41], [7.471, 0.652, 21.82], [3.97, 0.652, 21.818], [2.221, 4.491, 22.308], [5.722, 8.306, 23.837], [9.222, 5.864, 23.778], [5.765, 4.736, 20.177], [5.608, 10.022, 20.093], [2.254, 10.027, 20.076], [5.84, 8.507, 18.145], [2.168, 8.666, 18.415], [7.469, 0.842, 19.662], [9.2, 7.276, 20.063], [7.475, 3.379, 22.014], [3.971, 5.904, 21.823], [0.474, 5.895, 21.825], [7.995, 1.139, 14.913], [0.473, 3.369, 22.016], [3.971, 7.154, 23.409], [5.718, 0.614, 23.775], [2.22, 9.739, 22.3], [6.332, 3.383, 15.769], [0.471, 8.619, 22.007], [2.224, 5.862, 23.78], [5.723, 4.495, 22.304], [4.078, 4.814, 18.264], [4.04, 0.877, 19.758], [8.374, 3.686, 13.685], [5.721, 9.743, 22.306], [9.225, 4.493, 22.307], [7.543, 6.061, 19.708], [3.889, 7.671, 18.208], [9.251, 4.754, 20.12], [2.324, 3.69, 18.441], [7.27, 2.053, 17.748], [2.219, 3.051, 23.836], [4.088, 2.276, 17.924], [3.972, 3.377, 22.019], [2.159, 7.287, 19.942], [10.069, 3.287, 15.798], [3.967, 6.248, 19.733], [2.315, 2.122, 19.875], [9.22, 0.612, 23.774], [3.972, 8.626, 22.021], [0.471, 0.645, 21.822], [9.192, 10.033, 20.184], [0.421, 10.183, 18.208], [7.47, 5.905, 21.826], [7.429, 4.697, 18.164], [9.11, 8.71, 18.602], [9.222, 3.054, 23.833], [5.72, 5.864, 23.778], [5.441, 0.668, 15.921], [7.472, 1.908, 23.403], [0.421, 6.122, 19.739], [7.47, 8.626, 22.019], [2.22, 0.61, 23.772], [3.97, 1.904, 23.404], [9.506, 2.087, 14.0], [0.958, 2.244, 17.764], [0.631, 4.833, 18.178], [5.496, 6.945, 14.943], [5.771, 2.083, 19.844], [2.569, 4.688, 13.575], [0.353, 7.534, 18.169], [9.274, 1.956, 19.538], [3.78, 2.514, 12.999], [10.386, 7.151, 15.748], [5.775, 7.235, 19.786], [6.952, 4.361, 14.39], [7.045, 6.019, 14.939], [1.688, 6.247, 15.478], [9.349, 9.02, 16.535], [3.818, 10.219, 17.966], [9.342, 3.506, 17.99], [1.206, 2.445, 15.857], [5.715, 4.364, 13.179], [0.099, 0.907, 15.452], [2.26, 4.786, 20.172], [3.927, 0.971, 16.697], [7.602, 7.413, 18.103], [6.855, 1.694, 16.038], [0.286, 9.996, 16.382], [5.652, 8.122, 16.2]]}, "structure_after_r2SCAN": {"cell_angstrom": [10.5, 10.5, 29.0], "elements": "O O O O O O Si O O O O Si O Si O O O O O O Si Si O O O Si O O Si Si O O Si O O O Si Si O O O Si O Si O Si O O O O O Si Si Si O O Si Si O Si O Si O Si O O O Si O O O Si O Hf Hf O O Hf O Hf Hf O O Hf O O Hf O O O O O Hf Hf Hf O O O O O O Hf O Hf O O O Hf O Hf O Hf Hf Hf O O Hf O O O O O O Hf O O O O O O O O Hf O O O Hf Hf O O Hf Hf O O Ge O O O O O Y O Ge O O O O Y Ge O O O Ge O Ge Ge O", "tags": "01110010100100101010101110010100001011001011010001100111001001001101110112221122112222222111111122212222122211122111112121111222112112212122211111111111111111111111111", "positions_angstrom": [[5.513, 0.102, 5.476], [9.736, 0.597, 9.75], [9.837, 6.544, 12.051], [5.917, 7.538, 10.632], [1.048, 9.253, 6.239], [4.401, 6.578, 8.364], [4.343, 3.113, 9.54], [0.268, 1.223, 5.435], [6.256, 2.015, 12.004], [9.171, 1.807, 7.421], [7.974, 6.078, 5.306], [5.235, 3.284, 12.212], [6.774, 4.021, 6.285], [9.333, 6.546, 8.048], [9.705, 9.143, 11.47], [2.059, 8.61, 8.553], [9.909, 8.201, 13.977], [5.366, 3.629, 8.366], [9.497, 6.704, 9.617], [2.837, 3.448, 8.926], [4.931, 7.811, 9.351], [8.251, 4.642, 6.085], [4.732, 4.016, 10.846], [1.396, 7.558, 10.819], [7.628, 8.14, 12.519], [6.03, 10.327, 8.49], [4.247, 4.987, 6.322], [6.602, 0.311, 9.895], [10.263, 1.562, 8.573], [2.165, 8.792, 10.133], [8.074, 7.434, 7.493], [4.642, 2.486, 6.067], [9.298, 1.867, 5.801], [9.106, 3.44, 5.363], [10.186, 1.106, 12.292], [2.879, 0.58, 5.975], [5.651, 0.793, 11.108], [2.994, 5.271, 15.006], [4.71, 0.629, 7.949], [7.489, 8.835, 5.38], [1.377, 2.682, 13.864], [4.408, 0.924, 6.359], [4.517, 5.775, 15.263], [2.498, 3.319, 12.881], [7.22, 0.104, 7.436], [9.252, 8.02, 12.545], [5.75, 8.758, 8.253], [9.016, 5.047, 7.474], [2.831, 7.26, 6.419], [1.92, 3.134, 11.396], [1.511, 10.151, 10.756], [1.318, 0.357, 6.355], [1.547, 7.996, 7.145], [1.525, 3.676, 9.916], [2.687, 3.935, 16.02], [1.008, 5.166, 10.21], [7.268, 7.373, 6.06], [4.265, 6.544, 6.742], [5.56, 9.917, 11.984], [5.257, 3.793, 6.754], [1.049, 0.831, 7.892], [6.087, 8.336, 12.069], [5.643, 7.14, 6.1], [7.098, 10.354, 5.824], [4.441, 1.602, 10.279], [3.784, 8.64, 10.214], [0.276, 7.023, 7.428], [10.429, 0.029, 11.108], [5.231, 7.663, 13.289], [0.271, 2.928, 9.262], [8.124, 0.929, 5.163], [0.204, 6.478, 10.683], [2.776, 1.272, 15.617], [0.778, 2.036, 23.228], [0.779, 7.29, 23.227], [6.031, 3.189, 23.65], [1.916, 8.98, 16.146], [6.06, 3.743, 18.287], [9.533, 8.44, 23.651], [9.53, 9.876, 22.123], [0.872, 1.148, 19.527], [7.691, 10.06, 18.11], [2.524, 8.438, 23.653], [7.778, 7.292, 23.232], [7.778, 0.786, 21.642], [4.278, 0.786, 21.64], [2.529, 4.625, 22.13], [6.029, 8.44, 23.659], [9.529, 5.998, 23.6], [6.071, 4.859, 19.999], [5.898, 10.144, 19.922], [2.548, 10.149, 19.906], [6.15, 8.625, 17.991], [2.466, 8.785, 18.238], [7.775, 0.979, 19.491], [9.498, 7.403, 19.913], [7.782, 3.512, 21.835], [4.279, 6.038, 21.645], [0.782, 6.029, 21.647], [8.236, 1.23, 14.77], [0.78, 3.503, 21.838], [4.278, 7.288, 23.231], [6.026, 0.748, 23.597], [2.528, 9.873, 22.122], [6.559, 3.471, 15.63], [0.779, 8.753, 21.828], [2.532, 5.996, 23.601], [6.03, 4.629, 22.126], [4.37, 4.928, 18.1], [4.341, 1.006, 19.583], [8.604, 3.796, 13.554], [6.028, 9.877, 22.127], [9.533, 4.627, 22.129], [7.841, 6.181, 19.531], [4.195, 7.796, 18.062], [9.547, 4.877, 19.95], [2.614, 3.811, 18.272], [7.562, 2.162, 17.584], [2.527, 3.185, 23.658], [4.388, 2.388, 17.741], [4.279, 3.511, 21.841], [2.452, 7.41, 19.767], [10.294, 3.408, 15.697], [4.266, 6.37, 19.556], [2.626, 2.247, 19.712], [9.528, 0.746, 23.595], [4.28, 8.76, 21.842], [0.778, 0.779, 21.643], [9.513, 10.166, 20.015], [0.729, 10.294, 18.038], [7.778, 6.039, 21.647], [7.718, 4.821, 17.984], [9.41, 8.836, 18.451], [9.529, 3.188, 23.655], [6.027, 5.998, 23.6], [5.707, 0.75, 15.777], [7.779, 2.042, 23.224], [0.72, 6.247, 19.567], [7.778, 8.76, 21.84], [2.528, 0.743, 23.594], [4.278, 2.038, 23.226], [9.731, 2.196, 13.88], [1.228, 2.358, 17.64], [0.921, 4.955, 18.016], [5.702, 7.014, 14.842], [6.069, 2.211, 19.671], [2.757, 4.816, 13.45], [0.638, 7.647, 18.013], [9.567, 2.077, 19.377], [3.956, 2.617, 12.988], [10.591, 7.19, 15.658], [6.084, 7.356, 19.621], [7.17, 4.453, 14.245], [7.253, 6.101, 14.81], [1.914, 6.345, 15.378], [9.639, 9.126, 16.397], [4.09, 10.338, 17.803], [9.619, 3.637, 17.843], [1.429, 2.547, 15.745], [5.926, 4.457, 13.048], [0.322, 1.02, 15.355], [2.562, 4.914, 20.0], [4.185, 1.081, 16.524], [7.915, 7.528, 17.936], [7.104, 1.792, 15.893], [0.584, 10.079, 16.21], [5.931, 8.206, 16.067]]}, "run_times": ["melt and quench of 2 cells with the learned potential PET-MAD, 64 runs (167 atoms): 2,322 to 6,673 s each on 4 vCPUs (AMD EPYC, Intel Xeon).", "r²SCAN relaxation, 127 runs (167 atoms): 107 to 737 s each on 16 vCPUs (AMD EPYC, Intel Xeon).", "HSE06 single point, 4 runs (167 atoms): 471 to 529 s each on 16 vCPUs (AMD EPYC)."]}